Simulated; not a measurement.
{"molecule": "Ti(NEt2)", "what": "How (diethylamido)titanium ionises, takes up an electron and breaks into ions, in the gas", "formula": "C4H10NTi", "ligands": {"NEt2": "diethylamido"}, "about": "Each species is calculated as one molecule in vacuum, in its lowest form found. Molecules are chosen to fill series, and some have never been made.", "series": ["The ions of M(NEt2), in the gas", "The ions of TiX, in the gas", "The ions of TiClₙ(NEt2), in the gas", "The ions of Ti(NEt2)ₙ, in the gas", "Ions by the loss of NEt2 from M(NEt2), in the gas", "Ions by the loss of X from TiX, in the gas", "Ions by the loss of NEt2 from TiClₙ(NEt2), in the gas", "Ions by the loss of NEt2 from Ti(NEt2)ₙ, in the gas"], "method": {"program": "PySCF 2.15.1, with density fitting. Our own code converges most of its orbitals, by direct minimisation, moves the atoms, and does some of its sums in a faster order.", "structures": "Relaxed in ωB97X-D3(BJ) and def2-TZVP (def2-SVP on C and H past 12 atoms), with core potentials beyond Kr, and with diffuse s and p functions for an anion. Differences of its forces gave the harmonic vibrations. Hirshfeld's charges and spins rest on spherical, spin-restricted Hartree–Fock atoms in their ground configurations, with fractional fillings.", "search": "A neutral's shapes, conformers and spins were searched with the learned potential OrbMol-v2, and then with DFT. Each ion was relaxed in its likely spins, first in def2-SVP, from the neutral's structure, from forms that the potential proposed and, with up to 8 atoms, from stretched and bent ones. It's the lowest form that any start reached, even if its bonds changed. Other isomers weren't searched for, and may lie lower.", "energies": "Differences of single points on those structures, with all electrons and scalar relativity (X2C), in x2c-TZVPPall with diffuse s, p and d functions (on H, x2c-TZVPall with a diffuse s). Each electronic state is the lowest found in ωB97X-D3(BJ), and the other methods start from it. Open shells are unrestricted, and so is a singlet where that was found to lower it. The main method is ωB97M-V, whose VV10 term is added after convergence, and B2GP-PLYP is a double hybrid. Each species has the spin that is lowest in ωB97M-V, unless all three other functionals put another lower. PBE0, and r²SCAN more so, tend to spread a hole or an extra electron too widely, which makes such ions too stable. An anion counts only if it holds its electron, in ωB97M-V and at its own structure, since the energy of one that doesn't depends on the basis.", "CCSD(T)": "On BHandHLYP's determinant of the same state, in x2c-QZVPPall with diffuse s to f functions (on H, x2c-TZVPPall with diffuse s and p). The empty orbitals are cut to the natural ones with fillings over about 10⁻⁴, and MP2 adds the rest. The valence is correlated, with the outer core of groups 1 to 12 and the filled d shell of groups 13 and 14. It isn't extrapolated to a complete basis.", "shared_terms": "Every method's value includes the same spin–orbit shift, from two-component X2C with Boettger's screening, in a split-valence basis, with 30% exact and 70% non-collinear Slater exchange, whose spin part is scaled where a transition metal's spin would otherwise change. In tests that scaling itself lowered a state by up to 0.14 eV (2% of an ionisation energy), and which states had it isn't recorded. The shift can also miss much of a degenerate level's lowering, which matters most in small radicals of heavy metals. Adiabatic values and thresholds are for 0 K, with the same unscaled zero-point energies. Vertical ones have none. An affinity is positive where the anion lies below the neutral.", "neutrals_whose_search_was_refined_in_PBE0-D3(BJ)_in_dft": ["NEt2"]}, "checks_against_measurements": ["On 24 measured vertical ionisation energies of transition metals' compounds (d⁰ and d¹⁰ halides and oxides, metallocenes and two carbonyls), ωB97M-V is off by a mean of 0.22 eV (2.3%), which passes the limit of 5% that was set beforehand, as do its trends. It had no case like this one, so this counts as unchecked.", "On 23 measured adiabatic ionisation energies of transition metals' compounds (small oxides, carbonyls, Cp compounds and three monofluorides), ωB97M-V is off by a mean of 0.22 eV (2.9%), which passes the limit of 5% that was set beforehand, as do its trends. It had no case like this one, so this counts as unchecked.", "On 36 measured adiabatic electron affinities of transition metals' compounds (mostly oxides and carbonyls, with only two halides), ωB97M-V is off by a mean of 0.20 eV (9.8%), which passes the limit of 12% that was set beforehand, as do its trends. It had no case like this one, so this counts as unchecked.", "On 14 measured vertical detachment energies (two thirds of them of metal halides' closed-shell anions), ωB97M-V is off by a mean of 0.13 eV (2.7%), but that is too few to judge. It gave no value for 1 more. Its mean signed error is -2.0%, and its largest is 0.22 eV. Its differences between related molecules are 17% off, and 5 of the 5 that are clearly not zero have the right sign. The other methods' mean errors are PBE0-D3(BJ) 11.1% on 14, r²SCAN-D4 15.0% on 14, B2GP-PLYP-D3(BJ) 5.4% on 14, CCSD(T) 1.2% on 14.", "On 16 measured thresholds of dissociative ionisation (of halomethanes, three hydrides and three carbonyls), ωB97M-V is off by a mean of 0.25 eV (2.1%), which passes the limit of 3% that was set beforehand, as do its trends. It had no case like this one, so this counts as unchecked.", "Vertical affinities and the other thresholds have no check of their own."], "check_of_the_search": "120 of these molecules, of up to 25 atoms, were drawn at random and calculated again from other starts, with twice the search. Of 63 main-group ones, 59 kept their ionisation energies and adiabatic affinity within 0.05 eV (about 0.5% of an ionisation energy), and in 1 a value changed by over 0.2 eV or only one search found the ion. Of 57 with a transition metal, 54 kept their ionisation energies and adiabatic affinity within 0.05 eV (about 0.5% of an ionisation energy), and in none a value changed by over 0.2 eV or only one search found the ion.", "check_in_a_second_code": "Psi4 1.11 repeated ωB97M-V's single points for 56 small molecules drawn at random, from its own first guess and with no search for the electronic state. Of 99 adiabatic ionisation energies and affinities, 88 agree within 0.02 eV (about 0.2% of an ionisation energy, or 1% of an affinity), and 9 differ by over 0.1 eV. In 8 of those Psi4's total energies are the higher, as they would be if it stopped in a higher state. The median difference is 0.3 meV. ", "doubts": ["Some of these results are doubtful; see the notes after them."], "ionisation": {"vertical_ionisation_energy": {"eV": {"ωB97M-V": 5.63, "PBE0-D3(BJ)": 5.76, "r²SCAN-D4": 5.84, "B2GP-PLYP-D3(BJ)": 5.67, "CCSD(T)": 5.77}, "agreement": "They agree on its sign, and span 0.21 eV (4% of ωB97M-V's).", "of_which_eV": {"spin–orbit": 0.0}}, "adiabatic_ionisation_energy": {"the_ion_is": "rearranged", "eV": {"ωB97M-V": 5.46, "PBE0-D3(BJ)": 5.54, "r²SCAN-D4": 5.6, "B2GP-PLYP-D3(BJ)": 5.49, "CCSD(T)": 5.53}, "agreement": "They agree on its sign, and span 0.14 eV (3% of ωB97M-V's).", "of_which_eV": {"zero-point": 0.01, "spin–orbit": 0.0}}, "the_ion's_relaxation_from_the_neutral's_structure_in_ωB97M-V_eV": -0.19, "the_orbital_that_is_emptied_in_ωB97M-V": {"percent_on": {"Ti 4s": 59, "Ti 3d": 32, "beyond the free atoms' filled and partly filled shells": 7}, "rms_radius_Å": 1.8, "without_that_electron_it_is_a": "triplet"}, "notes": ["Ti(NEt2)⁺ has 2 new Ti–C contacts at a bonding distance (2.61 Å).", "A spectrum is unlikely to show the adiabatic value, since that form is so unlike the neutral, and a barrier may lie between them."]}, "attachment": {"vertical_electron_affinity": {"eV": {"ωB97M-V": 0.56, "PBE0-D3(BJ)": 0.38, "r²SCAN-D4": 0.32, "B2GP-PLYP-D3(BJ)": 0.42, "CCSD(T)": 0.64}, "agreement": "They agree on its sign, and span 0.32 eV (57% of ωB97M-V's).", "of_which_eV": {"spin–orbit": 0.0}}, "adiabatic_electron_affinity": {"eV": {"ωB97M-V": 0.74, "PBE0-D3(BJ)": 0.52, "r²SCAN-D4": 0.41, "B2GP-PLYP-D3(BJ)": 0.66, "CCSD(T)": 0.83}, "agreement": "They agree on its sign, and span 0.42 eV (57% of ωB97M-V's).", "of_which_eV": {"zero-point": 0.02, "spin–orbit": 0.0}}, "anion's_vertical_detachment_energy": {"eV": {"ωB97M-V": 0.8, "PBE0-D3(BJ)": 0.61, "r²SCAN-D4": 0.52, "B2GP-PLYP-D3(BJ)": 0.72, "CCSD(T)": 0.91}, "agreement": "They agree on its sign, and span 0.39 eV (49% of ωB97M-V's).", "of_which_eV": {"spin–orbit": 0.0}}, "the_ion's_relaxation_from_the_neutral's_structure_in_ωB97M-V_eV": -0.16, "the_extra_electron's_orbital_in_the_relaxed_anion_in_ωB97M-V": {"percent_on": {"Ti 4s": 77, "Ti 3d": 5, "beyond the free atoms' filled and partly filled shells": 17}, "rms_radius_Å": 2.7, "without_that_electron_it_is_a": "quartet"}}, "breaking": {"a_threshold_is": "The least energy that an electron has to bring, for two parts at rest in their lowest forms. An ion can appear later than that, since no barrier or rate of breaking is calculated, and attachment happens only at the molecule's resonances, which aren't calculated either. A negative threshold means that the step gives out energy. To break a bond into neutrals or an ion pair, an electron usually has to excite the molecule first, which can take several eV more than the energy given. Only the breaks that are listed were calculated, and another, such as one within a ligand or the loss of H2 or HX, may need less.", "breaks": [{"parts": [{"species": "Ti", "name": "titanium atom", "spins": {"Ti": "triplet", "Ti⁺": "quartet", "Ti⁻": "quartet"}, "in_ωB97M-V_eV": {"adiabatic ionisation energy": 6.6, "adiabatic electron affinity": 0.06}}, {"species": "NEt2", "name": "diethylaminyl radical", "spins": {"NEt2": "doublet", "NEt2⁺": "singlet", "NEt2⁻": "singlet"}, "in_ωB97M-V_eV": {"adiabatic ionisation energy, to NEt2⁺ (rearranged)": 5.09, "adiabatic electron affinity": 0.66}, "notes": ["NEt2⁺ has 1 stretched or broken C–H bond (1.97 Å) and 1 new N–H contact at a bonding distance (1.02 Å).", "In the search's def2-SVP, the lowest form with the neutral's bonds is a triplet 3.6 eV higher, which may not be a minimum."]}], "thresholds": [{"bond dissociation energy at 0 K": "Ti(NEt2) → Ti + NEt2", "eV": {"ωB97M-V": 2.66, "PBE0-D3(BJ)": 3.08, "r²SCAN-D4": 3.48, "B2GP-PLYP-D3(BJ)": 2.73, "CCSD(T)": 2.85}, "agreement": "They agree on its sign, and span 0.82 eV (31% of ωB97M-V's).", "of_which_eV": {"zero-point": -0.08, "spin–orbit": 0.0}}, {"dissociative ionisation": "e⁻ + Ti(NEt2) → Ti⁺ + NEt2 + 2 e⁻", "eV": {"ωB97M-V": 9.26, "PBE0-D3(BJ)": 9.5, "r²SCAN-D4": 9.59, "B2GP-PLYP-D3(BJ)": 9.55, "CCSD(T)": 9.93}, "agreement": "They agree on its sign, and span 0.67 eV (7% of ωB97M-V's).", "of_which_eV": {"zero-point": -0.08, "spin–orbit": 0.0}, "dissociation_energy_of_Ti(NEt2)⁺_into_these_in_ωB97M-V_eV": 3.8}, {"dissociative ionisation": "e⁻ + Ti(NEt2) → Ti + NEt2⁺ (rearranged) + 2 e⁻", "eV": {"ωB97M-V": 7.75, "PBE0-D3(BJ)": 8.25, "r²SCAN-D4": 8.74, "B2GP-PLYP-D3(BJ)": 7.79, "CCSD(T)": 7.97}, "agreement": "They agree on its sign, and span 0.99 eV (13% of ωB97M-V's).", "of_which_eV": {"zero-point": 0.04, "spin–orbit": 0.0}, "dissociation_energy_of_Ti(NEt2)⁺_into_these_in_ωB97M-V_eV": 2.29}, {"dissociative attachment": "e⁻ + Ti(NEt2) → Ti⁻ + NEt2", "eV": {"ωB97M-V": 2.6, "PBE0-D3(BJ)": 2.7, "r²SCAN-D4": 2.65, "B2GP-PLYP-D3(BJ)": 2.84, "CCSD(T)": 2.95}, "agreement": "They agree on its sign, and span 0.35 eV (13% of ωB97M-V's).", "of_which_eV": {"zero-point": -0.08, "spin–orbit": 0.0}, "dissociation_energy_of_Ti(NEt2)⁻_into_these_in_ωB97M-V_eV": 3.34}, {"dissociative attachment": "e⁻ + Ti(NEt2) → Ti + NEt2⁻", "eV": {"ωB97M-V": 2.0, "PBE0-D3(BJ)": 2.5, "r²SCAN-D4": 2.88, "B2GP-PLYP-D3(BJ)": 2.06, "CCSD(T)": 2.12}, "agreement": "They agree on its sign, and span 0.88 eV (44% of ωB97M-V's).", "of_which_eV": {"zero-point": -0.16, "spin–orbit": 0.0}, "dissociation_energy_of_Ti(NEt2)⁻_into_these_in_ωB97M-V_eV": 2.74}, {"ion pair": "e⁻ + Ti(NEt2) → Ti⁻ + NEt2⁺ (rearranged) + e⁻", "eV": {"ωB97M-V": 7.69, "PBE0-D3(BJ)": 7.86, "r²SCAN-D4": 7.91, "B2GP-PLYP-D3(BJ)": 7.91, "CCSD(T)": 8.07}, "agreement": "They agree on its sign, and span 0.38 eV (5% of ωB97M-V's).", "of_which_eV": {"zero-point": 0.04, "spin–orbit": 0.0}}]}], "notes": ["In ωB97M-V the lowest dissociative ionisation here is e⁻ + Ti(NEt2) → Ti + NEt2⁺ (rearranged) + 2 e⁻, at 7.75 eV. It's the lowest in the other methods too.", "Of the thresholds given, the lowest whose ion keeps its own bonds is e⁻ + Ti(NEt2) → Ti⁺ + NEt2 + 2 e⁻, at 9.26 eV.", "In ωB97M-V the lowest dissociative attachment here is e⁻ + Ti(NEt2) → Ti + NEt2⁻, at 2.00 eV. Another is lower in r²SCAN-D4."]}, "structures": [{"species": "Ti(NEt2)", "spin": "quartet", "⟨S²⟩_in_ωB97M-V": 3.76, "spins_relaxed": ["doublet", "quartet"], "electronic_energies_of_other_low_spins_over_this_one_eV": {"doublet": {"ωB97M-V": 0.12, "PBE0-D3(BJ)": 0.37, "r²SCAN-D4": 0.44, "B2GP-PLYP-D3(BJ)": 0.31, "note": "This is a mixture of spins (⟨S²⟩ is 1.29 in ωB97M-V), so the pure doublet's gap may differ much."}}, "starts_relaxed": {"by the learned potential": 66, "by DFT": 4}, "in_ωB97X-D3(BJ)": {"parts": [{"part": "Ti", "count": 1, "Hirshfeld_charge_e": 0.15, "Hirshfeld_spin": 2.87}, {"part": "NEt2", "count": 1, "distances_Å": {"Ti–N": 1.939}, "Hirshfeld_charge_e": -0.15, "Hirshfeld_spin": 0.13}], "zero_point_energy_eV": 3.765, "atoms_Å": "Ti 0.000 0.000 0.000; C -0.407 -2.922 0.919; C 0.748 -2.903 -0.077; N 1.006 -1.560 -0.559; C 2.102 -1.515 -1.507; C 2.355 -0.093 -1.995; H -1.347 -2.585 0.449; H -0.197 -2.264 1.781; H -0.580 -3.934 1.317; H 1.654 -3.323 0.408; H 0.513 -3.585 -0.921; H 3.032 -1.917 -1.053; H 1.887 -2.167 -2.380; H 2.651 0.569 -1.163; H 3.160 -0.060 -2.746; H 1.451 0.331 -2.468"}}, {"species": "Ti(NEt2)⁺", "spin": "triplet", "⟨S²⟩_in_ωB97M-V": 2.01, "spins_relaxed": ["singlet", "triplet", "quintet"], "electronic_energies_of_other_low_spins_over_this_one_eV": {"singlet": {"ωB97M-V": 0.37, "PBE0-D3(BJ)": 0.39, "r²SCAN-D4": 0.44, "B2GP-PLYP-D3(BJ)": 0.41, "note": "This is a mixture of spins (⟨S²⟩ is 1.00 in ωB97M-V), so the pure singlet's gap may differ much. It's probably about twice as large."}}, "starts_relaxed": {"by the learned potential": 40, "by DFT": 7}, "in_ωB97X-D3(BJ)": {"parts": [{"part": "Ti", "count": 1, "Hirshfeld_charge_e": 0.67, "Hirshfeld_spin": 1.94}, {"part": "NEt2", "count": 1, "distances_Å": {"Ti–N": 1.84}, "Hirshfeld_charge_e": 0.33, "Hirshfeld_spin": 0.06}], "zero_point_energy_eV": 3.777, "atoms_Å": "Ti 0.000 0.000 0.000; C -0.612 -2.343 0.972; C 0.548 -2.737 0.048; N 0.951 -1.481 -0.537; C 1.998 -1.243 -1.499; C 1.929 0.272 -1.731; H -1.449 -1.893 0.388; H -0.267 -1.636 1.762; H -1.064 -3.183 1.517; H 1.358 -3.211 0.628; H 0.206 -3.464 -0.710; H 2.994 -1.529 -1.118; H 1.832 -1.786 -2.446; H 2.131 0.828 -0.785; H 2.665 0.655 -2.451; H 0.937 0.565 -2.148"}}, {"species": "Ti(NEt2)⁻", "spin": "triplet", "⟨S²⟩_in_ωB97M-V": 2.01, "spins_relaxed": ["singlet", "triplet", "quintet"], "electronic_energies_of_other_low_spins_over_this_one_eV": {"singlet": {"ωB97M-V": 0.48, "PBE0-D3(BJ)": 0.46, "r²SCAN-D4": 0.45, "B2GP-PLYP-D3(BJ)": 0.6, "note": "This is a mixture of spins (⟨S²⟩ is 1.01 in ωB97M-V), so the pure singlet's gap may differ much. It's probably about twice as large."}}, "starts_relaxed": {"by the learned potential": 54, "by DFT": 7}, "in_ωB97X-D3(BJ)": {"parts": [{"part": "Ti", "count": 1, "Hirshfeld_charge_e": -0.54, "Hirshfeld_spin": 1.96}, {"part": "NEt2", "count": 1, "distances_Å": {"Ti–N": 1.996}, "Hirshfeld_charge_e": -0.45, "Hirshfeld_spin": 0.04}], "zero_point_energy_eV": 3.741, "atoms_Å": "Ti 0.000 0.000 0.000; C 1.802 -1.300 -3.454; C 0.937 -1.768 -2.275; N 1.268 -1.176 -0.997; C 2.586 -1.498 -0.493; C 2.818 -2.982 -0.173; H 1.437 -1.725 -4.407; H 2.856 -1.605 -3.338; H 1.777 -0.200 -3.528; H 0.961 -2.881 -2.245; H -0.116 -1.507 -2.496; H 2.734 -0.919 0.439; H 3.396 -1.157 -1.177; H 2.046 -3.343 0.526; H 2.770 -3.609 -1.079; H 3.810 -3.138 0.287"}}], "notes_on_the_results": {"doubts": ["ωB97M-V is 0.68 eV from CCSD(T) for e⁻ + Ti(NEt2) → Ti⁺ + NEt2 + 2 e⁻ (and over 0.35 eV for 2 more thresholds), so the main value is unsure.", "The doublet of Ti(NEt2) lies too close to its quartet to be sure of its spin.", "In B2GP-PLYP-D3(BJ), Ti(NEt2) slid away from the electronic state that it started in.", "The methods disagree on the spin of Ti: the quintet is lower in r²SCAN-D4, by up to 0.37 eV. The relaxed Ti is taken as the triplet in every method.", "The lowest state of Ti(NEt2)⁺ at the neutral's structure differs from the neutral's by more than one electron's orbital, so a spectrum's first strong band may be another's.", "In B2GP-PLYP-D3(BJ), Ti(NEt2)⁻ at the neutral's structure slid away from the electronic state that it started in."]}, "run_times": ["search over shapes, conformers and spins, with the learned potential OrbMol-v2 (16 atoms): 44 s on 4 vCPUs (Intel Xeon).", "ωB97X-D3(BJ) relaxations of a neutral species, with its vibrations, and its single points in four functionals and with spin–orbit coupling, and its ions at that structure, its Hartree–Fock orbitals and its dipole in small fields, in PySCF (16 atoms): 2,147 s on 8 vCPUs (AMD EPYC).", "CCSD(T) in a quadruple-zeta basis, in PySCF, 6 runs (16 atoms): 2,911 to 10,056 s each on 16 vCPUs (AMD EPYC).", "search over the ions' shapes, conformers and spins, with the learned potential OrbMol-v2, 2 runs (15 to 16 atoms): 93 to 168 s each on 4 vCPUs (AMD EPYC).", "ωB97X-D3(BJ) relaxations of a cation, with its vibrations, and its single points in four functionals and with spin–orbit coupling, in PySCF (16 atoms): 1,063 s on 8 vCPUs (AMD EPYC).", "ωB97X-D3(BJ) relaxations of an anion, with its vibrations, and its single points in four functionals and with spin–orbit coupling, in PySCF (16 atoms): 2,044 s on 8 vCPUs (AMD EPYC).", "ωB97X-D3(BJ) relaxations of a neutral species, with its vibrations, and its single points in four functionals and with spin–orbit coupling, and its ions at that structure, its Hartree–Fock orbitals and its dipole in small fields, in PySCF, 2 runs (1 to 15 atoms): 88 to 705 s each on 4 vCPUs (AMD EPYC).", "CCSD(T) in a quadruple-zeta basis, in PySCF, 3 runs (1 atoms): 13 to 30 s each on 4 vCPUs (AMD EPYC).", "ωB97X-D3(BJ) relaxations of a cation, with its vibrations, and its single points in four functionals and with spin–orbit coupling, in PySCF, 2 runs (1 to 15 atoms): 30 to 371 s each on 4 vCPUs (AMD EPYC).", "ωB97X-D3(BJ) relaxations of an anion, with its vibrations, and its single points in four functionals and with spin–orbit coupling, in PySCF, 2 runs (1 to 15 atoms): 57 to 432 s each on 4 vCPUs (AMD EPYC).", "CCSD(T) in a quadruple-zeta basis, in PySCF, 6 runs (15 atoms): 184 to 854 s each on 8 vCPUs (AMD EPYC, Intel Xeon)."]}